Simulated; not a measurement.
{"formula": "BaRhZnIn2", "space_group": "P4/mmm", "property": "magnetic moments under pressure", "method": {"name": "r²SCAN, from cells of slightly less and more volume with the shape and atoms relaxed, at 0 K", "program": "dft", "known_error": "In our tests of r²SCAN on three strongly magnetic metals, the net moment's fall with pressure was within 12% of the measured one in two of them, but three times too small in YFe₂, and in 29 crystals whose d ln m/d ln V was 1 or more, another meta-GGA found no magnetic order in half, and typically differed by a factor of two in the rest."}, "caution": "The crystal's structure or ground state is in some doubt; see the notes after the results.", "values": {"log_moment_slope_with_log_volume": null, "hydrostatic_bulk_modulus_GPa": 63.0}, "structure": {"cell": {"a": 5.13, "c": 4.978}, "sites": [["Ba", "1a", 0, 0, 0], ["Rh", "1d", 0.5, 0.5, 0.5], ["Zn", "1c", 0.5, 0.5, 0], ["In", "2e", 0, 0.5, 0.5]], "relaxed_in": "r²SCAN", "starting_structure": "a calculated one from the Alexandria database"}, "ground_state": {"method": "r²SCAN", "program": "dft", "energy_above_hull_meV_per_atom": 104, "magnetic_order": "ferromagnetic", "kind_of_order_is_decided_in_this_method": false}, "notes_on_the_results": {"notes": ["With 2% less and more volume (steps of 0.02 in ln V), and the shape and atoms relaxed, in the same magnetic order, the pressure changes by +1.32 and −1.20 GPa, which is a bulk modulus of 63.0 GPa. Each 1% of volume changes a by 0.30% and c by 0.39%.", "The moments are too weak for a slope, at 0.000 μB per atom. From the squeezed cell to the stretched one, the integral of the spin density's size is 0.000, 0.000 and 0.044 μB per atom.", "The remaining notes are on the crystal's structure and ground state.", "The magnetic order is undecided, since the lowest states are too close to rank with confidence. DFT often gives a metal weak moments that the real one lacks, so this one's may not be real."]}, "run_times": {"this_property": ["r²SCAN relaxation in a fixed cell, 8 runs (5 atoms, 686 k-points, spin-polarised, 1 step): 10 to 22 s each on 16 vCPUs, summing to 2.2 min."]}}